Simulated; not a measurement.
{"material": "amorphous Zr₂Al₂O₇", "defect": "Y in place of Zr", "method": "These results are calculated by density functional theory, in the hybrid HSE06 unless a key names another functional. The film is modelled by 6 periodic cells, with no surface, which were chosen from 8 for a low energy and a wide gap. First the learned potential PET-MAD-S 1.6 quenched them from the melt at about 60 K/ps, with springs to keep hot anions from pairing. r²SCAN then aged each by keeping whichever of over 100 local disturbances lowered it, and r²SCAN+rVV10 relaxed it to zero stress. Plain r²SCAN then relaxed its atoms once more. Each site is a random Zr atom of a cell. The film only relaxes about the defect, and isn't melted or annealed with it, so an impurity that was there during growth may be bonded otherwise. Our plane-wave PAW DFT code relaxed each charge at fixed volume and spin, first in r²SCAN (500 eV) from distorted starts and from the neighbouring charges' structures, and then in HSE06 (450 eV) from the best of those, at Γ. Spin–orbit coupling and zero-point motion are left out. Charged cells have Kumagai and Oba's correction, and vertical levels that of Gake et al., both in our own code, with the film's dielectric constants from perturbation theory in r²SCAN, at Γ in one to three of its cells.", "known_error": "In our tests, mostly on vacancies, H and main-group guests in oxides and nitrides, a site's thermodynamic level in HSE06 moved by 0.05 eV in VASP at the same structures (root mean square), by 0.2 in a cell four times as large, and by 0.2 with 60% more starts, which moved a mean of six sites by 0.1. Most hardly moved, and a few by 1 eV or more. Those starts moved HSE06's vertical levels by 0.4 eV, and formation energies in both HSE06 and r²SCAN by 0.2, apart from two sites in Si₃N₄. Where we compared them, HSE06's gaps of such cells lay from about 1.5 eV under measured ones (SiO₂ and AlN) to about 1 over (Nb₂O₅), so whether a level near an edge is in a real film's gap isn't settled.", "check_against_measurements": "In HSE06, eleven vertical levels in amorphous oxides were 0.9 eV from measured absorption, photoemission and detrapping energies (root mean square), which misses our bar of 0.6, though an absorption also has the attraction that these leave out. The error in a change was 1.2 eV, against 2.1 for predicting none. HSE06's thermodynamic levels in two silicate glasses failed against redox potentials in melts: under 80% of pairs were in order, and changes were worse than predicting none. A melt compensates each charge and these cells don't, and the errors follow the defect's charge, by about 1 eV for each unit.", "definitions": "A level is the Fermi level at which two relaxed charges are equal in energy, whatever barrier lies between them. A vertical level keeps the atoms of its first charge, and has no attraction between electron and hole. Each method's edges are its own highest filled and lowest empty levels of the same cell with nothing added. They can be tail states, and they and the film's own traps can lie on the miscoordinated atoms that a fast quench leaves. U is the level at which a charge gains an electron less that at which it loses one. It is given only at sites where every carrier is on or beside the defect, and the spin on the Y changes in both steps with no bond between anions made or broken, so its mean needn't be the difference of the mean levels. A carrier counts as spread if under about half of it lies in a sphere of 15 atoms' volume. So small a cell can't hold a shallow, hydrogen-like state. A state with no unpaired electron is spin-restricted. Each method has its own state of each charge, which is the lowest that it found, except that one with a spread carrier has to be 0.7 eV lower to count, and one with a carrier trapped elsewhere 0.5 eV. Charges that weren't tried can be lower, as the film itself can trap further carriers. A bond is any contact within 0.45 Å of the covalent radii's sum that no third atom bridges at over 80°. Formation energies have the Fermi level at the method's own valence edge, and exchange atoms with hcp Y and ω-Zr. They leave out what the glass itself gained, where undoing the defect shows a gain. If the Y held all the change, its formal valence would be the charge plus 4. An atom's spin or share is that in its Voronoi cell.", "charges_tried": ["0", "−1"], "site": "3 of 6", "place_angstrom": [8.36, 9.04, 3.54], "bonds_of_the_Zr_that_was_there_in_r2scan": "O at 2.03, O at 2.09, O at 2.09, O at 2.15, O at 2.17, O at 2.17, O at 2.50 Å", "the_host_cells_atoms_by_number_of_bonds_in_r2scan": {"Al": {"4": 6, "5": 11, "6": 3}, "O": {"2": 1, "3": 41, "4": 27, "5": 1}, "Zr": {"6": 5, "7": 9, "8": 6}}, "structure_before_relaxing_made_from_the_r2scan_host": {"lattice_angstrom": [[10.714, -0.112, -0.117], [-0.111, 10.955, 0.181], [-0.117, 0.184, 10.579]], "positions_angstrom": {"Al1": [8.22, 5.97, 4.53], "Al2": [-0.12, 9.54, 8.45], "Al3": [1.67, 11.92, 8.99], "Al4": [3.03, 5.37, 9.95], "Al5": [2.36, 6.04, 5.57], "Al6": [3.88, 1.42, 3.73], "Al7": [2.24, 8.37, 7.06], "Al8": [3.09, 9.42, 4.25], "Al9": [5.32, 5.04, 1.35], "Al10": [0.44, 10.5, 5.94], "Al11": [8.19, 6.18, 1.5], "Al12": [6.21, 10.92, 4.42], "Al13": [10.07, 7.25, 6.2], "Al14": [9.05, 4.87, 7.51], "Al15": [2.43, 8.72, 9.98], "Al16": [0.48, 9.7, 2.77], "Al17": [6.4, 0.67, 9.99], "Al18": [9.58, 0.92, 4.0], "Al19": [8.04, 8.99, 10.18], "Al20": [10.27, 1.46, 7.39], "O21": [3.46, 7.43, 6.14], "O22": [1.35, 4.75, 6.34], "O23": [5.18, 2.95, 7.46], "O24": [4.55, 4.38, 10.53], "O25": [7.58, 3.0, 1.59], "O26": [10.49, 10.19, 4.18], "O27": [0.03, 1.33, 9.42], "O28": [7.52, 8.66, 8.51], "O29": [3.18, 10.85, 3.2], "O30": [9.52, 5.05, 0.88], "O31": [9.71, 9.64, 9.77], "O32": [1.08, 7.31, 6.11], "O33": [3.54, 7.08, 9.63], "O34": [7.69, 10.77, 10.78], "O35": [8.66, 0.64, 7.5], "O36": [5.28, 4.23, 2.88], "O37": [8.04, 10.95, 4.48], "O38": [4.25, 8.09, 3.63], "O39": [9.62, 4.55, 9.16], "O40": [3.62, 9.01, 1.01], "O41": [9.45, 2.41, 0.06], "O42": [1.24, 5.3, 9.75], "O43": [9.86, 9.13, 6.68], "O44": [9.32, 5.28, 5.77], "O45": [4.66, 10.03, 5.07], "O46": [3.22, 2.28, 2.34], "O47": [9.79, 1.19, 2.27], "O48": [10.56, 1.17, 5.52], "O49": [6.85, 3.41, 5.56], "O50": [5.54, 9.14, 7.09], "O51": [0.85, 3.25, 1.36], "O52": [8.86, 7.26, 0.18], "O53": [2.43, 5.87, 3.78], "O54": [8.99, 2.66, 4.07], "O55": [9.31, 3.02, 7.04], "O56": [4.94, 0.8, 0.14], "O57": [1.74, 8.62, 3.27], "O58": [7.41, 7.53, 2.46], "O59": [2.77, 5.2, 1.28], "O60": [2.07, 10.51, 10.01], "O61": [8.18, 5.06, 3.06], "O62": [6.55, 6.13, 5.12], "O63": [6.73, 2.38, 9.48], "O64": [6.9, 5.35, 0.56], "O65": [1.14, 8.31, 8.6], "O66": [1.11, 2.54, 7.71], "O67": [3.78, 1.5, 5.49], "O68": [9.22, 7.45, 4.58], "O69": [6.28, -2.27, 10.36], "O70": [6.42, 0.61, 5.99], "O71": [7.17, 8.8, 5.33], "O72": [0.19, 4.42, 3.54], "O73": [3.35, 1.3, 7.99], "O74": [9.58, 9.36, 1.94], "O75": [1.88, 2.93, 4.71], "O76": [3.47, 9.21, 8.28], "O77": [1.38, 7.54, 0.54], "O78": [9.65, 6.64, 7.86], "O79": [4.77, 6.65, 1.66], "O80": [1.06, -0.05, 1.41], "O81": [2.39, 2.13, 10.19], "O82": [5.61, 6.62, 7.51], "O83": [6.43, 9.87, 2.97], "O84": [0.66, 10.96, 7.73], "O85": [7.36, 4.45, 8.02], "O86": [3.86, 4.81, 5.86], "O87": [3.2, 4.16, 8.53], "O88": [5.94, 11.2, 8.5], "O89": [2.13, 9.81, 5.86], "O90": [5.67, 1.46, 3.52], "Zr91": [3.04, 0.32, 0.98], "Zr92": [10.71, 3.5, 5.26], "Zr93": [9.77, 0.45, 11.0], "Zr94": [5.72, 4.83, 6.61], "Zr95": [4.5, 0.0, 6.83], "Zr96": [7.2, 2.18, 7.24], "Zr97": [2.76, 7.1, 2.16], "Zr98": [7.54, 9.91, 7.02], "Zr99": [5.23, 8.06, 8.8], "Zr100": [9.63, 3.32, 2.13], "Zr101": [2.14, 3.94, 2.8], "Zr102": [10.45, 6.58, 9.86], "Zr103": [5.53, 8.5, 1.83], "Zr104": [5.37, 7.84, 5.46], "Zr105": [7.83, 4.01, 10.19], "Zr106": [4.36, 2.7, 9.4], "Zr107": [0.49, 3.38, 9.95], "Zr108": [6.79, 3.18, 3.46], "Zr109": [2.87, 3.12, 6.61], "Y110": [8.36, 9.04, 3.54]}}, "gap_in_hse06_ev": 5.06, "gap_in_r2scan_ev": 3.94, "levels": [{"charges": "0/−1", "above_valence_edge_in_hse06_ev": 1.22, "below_conduction_edge_in_hse06_ev": 3.84, "above_valence_edge_in_r2scan_ev": 0.48, "notes_on_hse06": ["Here a carrier lies mainly on the film's atoms beyond the defect's first neighbours at charge 0, in a trap that the film has anyway or that the defect made."]}], "states_in_hse06": [{"charge": "0", "unpaired_electrons": 1, "carriers": "some trapped elsewhere in the film", "lowest_of_the_charges_tried_at_fermi_levels": "below 1.22 eV", "formation_energy_in_r2scan_ev": 2.02, "bonds_of_the_added_Y": "O at 2.17, O at 2.21, O at 2.22, O at 2.25, O at 2.26, O at 2.31, O at 2.54 Å", "atoms_with_most_spin": [{"atom": "O75", "spin": 0.51, "from_the_added_atom_angstrom": 6.5, "bonds": "Zr at 2.09, Zr at 2.15, Zr at 2.31 Å"}, {"atom": "O22", "spin": 0.48, "from_the_added_atom_angstrom": 6.3, "bonds": "Al at 1.84, Zr at 2.10, Zr at 2.28 Å"}], "other_minima": [{"uncorrected_energy_over_this_in_hse06_ev": 0.93, "unpaired_electrons": 1, "carriers": "on or beside the defect"}, {"uncorrected_energy_over_this_in_hse06_ev": 0.96, "unpaired_electrons": 1}], "unpaired_electrons_tried_in_either_method": [1], "starts": {"HSE06": 3, "r²SCAN": 9}, "largest_force_ev_per_angstrom": 0.015, "relaxed_positions_of_atoms_that_moved_over_0.15_angstrom": {"O44": [9.26, 5.09, 5.77], "O46": [3.17, 2.41, 2.58], "O68": [9.28, 7.34, 4.67], "O74": [9.73, 9.4, 1.83], "O75": [1.86, 3.14, 4.9], "Zr92": [10.53, 3.45, 5.27]}}, {"charge": "−1", "unpaired_electrons": 0, "lowest_of_the_charges_tried_at_fermi_levels": "above 1.22 eV", "formation_energy_in_r2scan_ev": 2.5, "correction_included_in_hse06_ev": 0.12, "bonds_of_the_added_Y": "O at 2.17, O at 2.20, O at 2.22, O at 2.25, O at 2.26, O at 2.32, O at 2.54 Å", "unpaired_electrons_tried_in_either_method": [0], "starts": {"HSE06": 1, "r²SCAN": 7}, "largest_force_ev_per_angstrom": 0.016, "relaxed_positions_of_atoms_that_moved_over_0.15_angstrom": {"O74": [9.72, 9.4, 1.82]}}]}